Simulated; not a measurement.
{"formula": "CdSe", "space_group": "P6_3mc", "property": "the elastic constants, and the bulk, shear and Young's moduli, in a hybrid", "method": {"name": "small strains in a hybrid, starting from the crystal as relaxed in r²SCANh", "program": "dft", "run_in": "r²SCANh", "as_run": ["The DFT code strained the relaxed crystal in r²SCANh. Its stresses are corrected for a coarse k-mesh by runs of r²SCAN."], "in_general": "The crystal is strained slightly along each independent direction, in the hybrid that relaxed it and its own magnetic order. Each cell's atoms are relaxed on a coarse k-mesh, and r²SCAN's change of stress on a fine one corrects for that, except in a magnetic or correlated insulator, or where a strain nearly closes r²SCAN's gap. The moduli are Hill's means at 0 K. The DFT code relaxes the crystal and each strained cell's atoms, and gives the stresses. Our own scripts combine them and fit the constants."}, "notes": ["The DFT code strained the relaxed crystal in r²SCANh. Its stresses are corrected for a coarse k-mesh by runs of r²SCAN."], "structure": {"cell": {"a": 4.335, "c": 7.062}, "sites": [["Cd", "2b", "1/3", "2/3", 0], ["Se", "2b", "1/3", "2/3", 0.3761]], "relaxed_in": "r²SCANh", "starting_structure": "a measured one from the Crystallography Open Database"}, "values": {"bulk_modulus_in_GPa": 53, "shear_modulus_in_GPa": 15, "Young's_modulus_in_GPa": 42}, "notes_on_the_results": {"notes": ["Elastic constants in GPa (atoms relaxed under strains of about 1%, x along a and y in the plane of a and b): C₁₁ = 74.1, C₁₂ = 44.9, C₁₃ = 38.0, C₃₃ = 83.7, C₄₄ = 13.3.", "A polycrystal, by Hill's mean: bulk modulus 52.6 GPa, shear modulus 15.3 GPa, Young's modulus 41.9 GPa, Poisson's ratio 0.37.", "Held at the hybrid's lattice and not its own, and with its atoms relaxed, r²SCAN gives a bulk modulus of 52.5 GPa and a shear modulus of 14.8 GPa."]}, "run_times": {"this_calculation": ["r²SCAN relaxation in a fixed cell for the elastic constants, 5 runs (4 atoms, 196 k-points): from 9 s (2 steps) to 31 s (3 steps) on 4 vCPUs (AMD EPYC), summing to 86 s.", "r²SCANh relaxation in a fixed cell for the elastic constants, 4 runs (4 atoms, 75 k-points): from 17 s (2 steps) to 42 s (1 step) on 16 vCPUs, summing to 2.0 min.", "r²SCAN single point for the elastic constants, 8 runs (4 atoms): from 2 s (75 k-points) to 9 s (196 k-points) on 4 vCPUs (AMD EPYC), summing to 37 s.", "Together these used 40 vCPU-minutes."]}}